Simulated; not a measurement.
{"formula": "ZrSi", "space_group": "Cmcm", "property": "core-level binding energy in X-ray photoemission", "of": {"line": "Si 2p3/2"}, "method": {"name": "HSE06 without the valence electrons' spin–orbit coupling, with a core electron lifted to the Fermi level on one atom in a supercell of 48 atoms, and the valence electrons relaxed (ΔSCF)", "program": "dft", "known_error": "In our tests without moments, this calculation in HSE06 missed 25 measured lines of B to Ti by 0.45 eV on average, mostly on the low side."}, "notes": ["The energies are the calculation's own, with no measured line to set their scale. In the supercell, the DFT code's search for a lower state of the electrons was off. Satellites, vibrations and surfaces are left out."], "values": {"binding_energy_from_the_fermi_level_eV": 99.23, "counted_from": "the Fermi level"}, "structure": {"cell": {"a": 3.768, "b": 9.945, "c": 3.761}, "sites": [["Zr", "4c", 0, 0.1451, 0.25], ["Si", "4c", 0, 0.4221, 0.25]], "relaxed_in": "r²SCAN", "starting_structure": "a measured one from the Crystallography Open Database"}, "ground_state": {"method": "r²SCAN", "program": "dft", "energy_above_hull_meV_per_atom": 0, "magnetic_order": "none"}, "notes_on_the_results": {"notes": ["The same calculation in plain r²SCAN gives 100.81 eV. Part of that difference is the core's own, and alike in all of the element's crystals."]}, "run_times": {"this_property": ["HSE06 single point (4 atoms, 384 k-points): 51 s on 16 vCPUs (AMD EPYC).", "HSE06 ΔSCF core-level binding energy from a ground state and a spin-polarised core-hole run (48 atoms, 32 k-points): 27 min on 32 vCPUs (Intel Xeon).", "r²SCAN single point (4 atoms, 384 k-points): 5 s on 4 vCPUs (AMD EPYC).", "r²SCAN ΔSCF core-level binding energy from a ground state and a spin-polarised core-hole run (48 atoms, 32 k-points): 86 s on 16 vCPUs (AMD EPYC).", "Together these used 15 vCPU-hours."]}}